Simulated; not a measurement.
{"step": "CH3CH(CH3)CH3* → CH3CH(CH2)CH3* + H*", "abbreviations": {"CH3CH(CH2)CH3": "isobutyl, C4H9"}, "face": "RuAl(110)", "about": "Part of a network of reactions for the thermal atomic layer deposition of RuAl on itself. The slab was cut from the crystal at rev-vdW-DF2's lattice (a = 2.993 Å), and is 6.3 Å thick, with its lowest 50% of atoms held and Al and Ru outermost. In rev-vdW-DF2 its surface energy is 42% above that of the lowest face that was tried, (100), at chemical potentials midway between those of the film's equilibria with its two neighbouring solids. In rev-vdW-DF2's tests of this slab with Cl, CO and an adatom, a finer k-mesh than the energies' moved an energy of adsorption by up to 0.007 eV (0.4%), a wider cell (where the site was the same) by 0.01 eV (0.6%), and more held layers by 0.05 eV (2.7%), where the percentages are of those energies' mean size. The clean slab has no moment in rev-vdW-DF2, but r²SCAN+rVV10 has a magnetic state that is 1 meV an atom lower, which isn't used.", "method": "Plane-wave PAW DFT in our DFT code. rev-vdW-DF2 made the structures and vibrations, from starts that learned potentials proposed, and r²SCAN+rVV10, optB88-vdW and RPBE are single points on those structures. optB88-vdW is close kin to rev-vdW-DF2, so their agreement shows little, and RPBE has no dispersion, so it binds large fragments too weakly. A star marks what is adsorbed. Each fragment is alone in its cell on a clean face, where a film that grows is crowded and rough. Energies are electronic, with no zero-point energy unless they say so. The slab is Al32Ru32, with its lowest 32 atoms held, in a cell of 1.01 nm² by 25 Å, with a dipole correction. Its k-mesh is 2×2 shifted for structures and 3×3 for energies, which are extrapolated from a Gaussian smearing of 0.2 eV. Each energy had a search for lower electronic states. rev-vdW-DF2's also tested for a magnet, and the other methods have spin only where it found one. Wavenumbers are with the slab held still, so by the reduced mass the stretch of a bond to one of its atoms is too low, by up to about half where that atom is much the lighter. Reactants and products are each at their lowest found, and apart, from runs that aren't among those timed here. Free molecules and solids were relaxed in rev-vdW-DF2 too, in cells and meshes of their own, and each method has one cutoff for them and the slab. Atoms count as bonded within 1.22 times the sum of their covalent radii plus 0.1 Å, and hollows of different stacking aren't told apart.", "search": "The learned potential PET-MAD began 18 scans and 40 guesses with the bonds half made, and refined the lowest, which it also tried at 24 other places. Another learned potential climbed from 32 copies of the lowest tops. DFT tried 3 of the lowest paths, and a lower one may exist. Moves between sites and conformers are taken to be faster than the step. One calculator jumped between all these structures, which is the likely cause of any warning on its trajectory's energy.", "known_errors": ["Against 15 barriers of small molecules on Ru, Rh, Ir and NiAl, derived from measurements (three are those of functionals that match molecular beams, one of them RPBE), the mean absolute error was 0.41 eV (46% of the mean size) in rev-vdW-DF2, 0.50 (55%) in r²SCAN+rVV10, 0.35 (39%) in optB88-vdW and 0.16 (18%) in RPBE. On average rev-vdW-DF2 put the 7 from the gas 0.56 eV (77%) too low, the 5 splittings on the surface 0.29 eV (31%) too low and the 3 recombinations 0.28 eV (22%) too high. In rev-vdW-DF2, 29 differences between them of over 0.2 eV (0.87 on average) were 58% off, and 86% had the right sign. So rev-vdW-DF2 missed our pass mark (0.2 eV and 25%, with differences under 50% off and 85% right in sign). RPBE met it. Trends between faces are barely tested. No measured case had a halogen, a precursor or a large ligand, or was on Mo or a silicide.", "A random 162 steps were searched again on PET-MAD alone, about three times as hard and from another seed. In rev-vdW-DF2 its top was over 0.1 eV lower (about 14% of a typical barrier) in 24, and that much higher in 11. Only 10 of the lower ones were converged saddles that lead to the products, and those were at most 0.5 eV lower.", "As a test of the program alone, VASP made r²SCAN+rVV10 single points on the same structures for 1099 steps of smaller fragments without spin. Its barriers differed from our DFT code's by a mean 0.004 eV (0.6% of their mean size), and by at most 0.03."], "outcome": "The top is a saddle that was converged on DFT's forces, with a negative curvature along its mode. DFT relaxations from its two sides gave the structures before and after it. Those could stop at 0.05 eV/Å, so either may be a shelf and no true minimum.", "top_above_the_reactants_eV": {"rev-vdW-DF2": 0.67, "r²SCAN+rVV10": 0.63, "optB88-vdW": 0.79, "RPBE": 0.85, "range": "0.22 eV, 30% of their mean size (0.16 eV without RPBE)"}, "top_above_the_free_molecule_eV": {"rev-vdW-DF2": 0.09, "r²SCAN+rVV10": -0.02, "optB88-vdW": 0.13, "RPBE": 1.0, "range": "1.02 eV, 329% of their mean size (0.15 eV without RPBE)", "signs": "too near zero to tell"}, "reaction_energy_eV": {"rev-vdW-DF2": -0.17, "r²SCAN+rVV10": -0.4, "optB88-vdW": 0.05, "RPBE": 0.25, "range": "0.65 eV, 299% of their mean size (0.45 eV without RPBE)", "signs": "differ"}, "rates": {"about": "By transition-state theory, at kT/h over the highest in free energy of the top and the two sides, with no tunnelling, diffusion or count of equivalent paths. Where two fragments meet, a constant is per site, and is to be multiplied by both coverages. The adsorbate's atoms vibrate harmonically on a rigid slab, with imaginary modes and those under 50 cm⁻¹ raised to that, which understates the entropy of what is loosely bound.", "°C": [200, 300, 400], "forward": {"rev-vdW-DF2_zero_point_change_to_the_top_eV": -0.15, "rev-vdW-DF2_prefactor_over_the_top_at_300_°C_per_s": "1.8e+12", "log10_rate_constant_per_s": {"rev-vdW-DF2": [6.7, 7.7, 8.4], "r²SCAN+rVV10": [7.0, 8.0, 8.7], "optB88-vdW": [5.4, 6.6, 7.5], "RPBE": [4.8, 6.1, 7.1], "range": [2.2, 1.9, 1.6], "range_without_RPBE": [1.6, 1.4, 1.2]}}, "backward": {"rev-vdW-DF2_zero_point_change_to_the_top_eV": 0.03, "rev-vdW-DF2_prefactor_over_the_top_at_300_°C_per_s": "6.2e+13", "log10_rate_constant_per_s": {"rev-vdW-DF2": [4.5, 6.2, 7.4], "r²SCAN+rVV10": [2.4, 4.4, 5.9], "optB88-vdW": [5.5, 7.1, 8.1], "RPBE": [7.1, 8.3, 9.2], "range": [4.7, 3.9, 3.3], "range_without_RPBE": [3.1, 2.7, 2.2]}}, "from_the_gas": {"about": "Of an ideal gas that is trapped at every collision, and then either leaves or takes this step, on 15 sites a nm².", "collisions_per_site_and_s_at_10_Pa": [11000.0, 9600.0, 8900.0], "log10_chance_per_collision": {"rev-vdW-DF2": [-3.0, -2.9, -2.9], "r²SCAN+rVV10": [-1.9, -2.0, -2.1], "optB88-vdW": [-3.5, -3.3, -3.2], "RPBE": [-12.7, -11.0, -9.7], "range": [10.8, 9.0, 7.6], "range_without_RPBE": [1.6, 1.3, 1.1]}}}, "in_rev-vdW-DF2": {"apart": {"CH3CH(CH3)CH3*": "no bond to the slab", "CH3CH(CH2)CH3*": "C to 1 Al and 2 Ru; H to 1 Ru (×2); C to 1 Ru", "H*": "H to 2 Ru"}, "along_the_path": {"before": {"eV_against_the_top_on_the_structures_mesh": -0.63, "parting_C11–H12_Å": 1.13, "bonded": "no bond to the slab"}, "top": {"eV_against_the_top_on_the_structures_mesh": 0.0, "parting_C11–H12_Å": 1.58, "bonded": "C to 1 Ru; H to 1 Ru"}, "after": {"eV_against_the_top_on_the_structures_mesh": -0.33, "parting_C11–H12_Å": 2.38, "bonded": "C to 1 Ru; H to 1 Al and 2 Ru"}}, "at_the_top": {"bonds_to_the_slab_Å": {"C11–Ru(s)": [2.33], "H12–Ru(s)": [1.68]}, "own_bonds_Å": {"C1–C5": 1.54, "C5–C7": 1.52, "C5–C11": 1.53}, "bader_charge_e": -0.2, "bader_charges_e": {"C1": 0.03, "C5": 0.08, "C7": 0.01, "C11": -0.17}, "work_function_eV": {"clean": 4.91, "with_it": 4.38}, "d_band_centre_of_the_bonded_atoms_when_clean_eV": -0.83, "largest_move_of_a_slab_atom_Å": 0.15, "wavenumbers_cm-1": "925i 13 52 82 123 143 210 240 271 369 408 431 520 709 801 874 908 938 975 1033 1107 1134 1172 1278 1298 1328 1356 1364 1392 1422 1443 1445 1764 2637 2863 2932 2950 2953 2998 3006 3009 3010", "structure_Å": "C1 0.00 0.00 4.67; H2 0.81 -0.56 5.16; H3 0.26 1.07 4.70; H4 -0.92 -0.15 5.26; C5 -0.19 -0.48 3.22; H6 -1.00 0.12 2.77; C7 -0.60 -1.95 3.21; H8 -0.84 -2.31 2.17; H9 0.19 -2.60 3.60; H10 -1.52 -2.12 3.78; C11 1.09 -0.21 2.43; H12 0.68 -1.15 1.23; H13 1.92 -0.85 2.79; H14 1.40 0.84 2.54; Ru(s) 1.15 0.02 0.12"}}, "notes": ["In RPBE the reactant lies above the free molecule at this structure, so that method's rates here mean little.", "No barrier was sought between the gas and its adsorbed state."], "run_times": ["a search for a fragment's poses with the learned potential PET-MAD (78 atoms): 324 s on 16 vCPUs (Intel Xeon).", "a search for a step's saddles with the learned potential PET-MAD (78 atoms): 910 s on 16 vCPUs (AMD EPYC).", "rev-vdW-DF2 search for a saddle and its ends in our DFT code, with the learned potential PET-MAD choosing the steps (78 atoms): 920 s on 16 vCPUs (Intel Xeon).", "rev-vdW-DF2 relaxation of a slab in our DFT code (64 atoms): 22 s on 16 vCPUs (AMD EPYC).", "rev-vdW-DF2 single point on a slab in our DFT code, with a search for lower electronic states, 3 runs (64 to 78 atoms): 15 to 615 s each on 16 vCPUs (AMD EPYC, Intel Xeon).", "r²SCAN+rVV10 single point on a slab in our DFT code, with a search for lower electronic states, 2 runs (64 to 78 atoms): 100 to 202 s each on 16 vCPUs (AMD EPYC, Intel Xeon).", "optB88-vdW single point on a slab in our DFT code, with a search for lower electronic states, 2 runs (64 to 78 atoms): 29 to 72 s each on 16 vCPUs (AMD EPYC, Intel Xeon).", "RPBE single point on a slab in our DFT code, with a search for lower electronic states, 2 runs (64 to 78 atoms): 22 to 24 s each on 16 vCPUs (AMD EPYC).", "searches for saddles and their ends with a learned potential, and not DFT (78 atoms): 25 s on one shared H100.", "rev-vdW-DF2 force constants of an adsorbate by finite differences in our DFT code, 3 runs (78 atoms): 341 to 1,063 s each on 16 vCPUs (AMD EPYC, Intel Xeon)."]}